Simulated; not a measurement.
{"formula": "Ba2MgV2Si4O14", "space_group": "P1", "property": "band gap and magnetic moments under pressure", "method": {"name": "r²SCAN+U (U = 1 eV on V), from cells of slightly less and more volume with the shape and atoms relaxed, at 0 K", "program": "dft", "known_error": "In our tests of r²SCAN on nine mostly stiff crystals without moments, the gap's dE/d ln V was on average 1.0 eV from the measured one and its dE/dP 7 meV per GPa, though a soft crystal's error per GPa can be many times that, and those tests say nothing of a magnet's slopes."}, "notes": ["The remaining notes are on the crystal's structure and ground state.", "In our tests on oxides, the gap in r²SCAN with a U missed measured ones by 0.5 eV on average, and was about as often too wide as too narrow.", "r²SCAN+U can choose the wrong magnetic order, or give one to a crystal that really has none."], "caution": "The crystal's structure or ground state is in some doubt; see the notes after the results.", "structure": {"cell": {"a": 5.526, "b": 7.327, "c": 8.016, "alpha": 89.24, "beta": 72.29, "gamma": 85.65}, "sites": [["Ba", "1a", 0, 0, 0], ["Ba", "1a", 0.4011, 0.4888, 0.1692], ["Mg", "1a", 0.0386, 0.3877, 0.725], ["V", "1a", 0.2663, 0.7102, 0.6472], ["V", "1a", 0.3293, 0.9954, 0.3421], ["Si", "1a", 0.5916, 0.2108, 0.7772], ["Si", "1a", 0.6669, 0.7712, 0.7586], ["Si", "1a", 0.8156, 0.7163, 0.3417], ["Si", "1a", 0.8219, 0.2767, 0.3688], ["O", "1a", 0.0861, 0.8015, 0.2742], ["O", "1a", 0.108, 0.1866, 0.2718], ["O", "1a", 0.2163, 0.9448, 0.573], ["O", "1a", 0.2591, 0.5089, 0.5241], ["O", "1a", 0.2938, 0.2633, 0.8259], ["O", "1a", 0.3874, 0.7025, 0.8564], ["O", "1a", 0.6125, 0.1809, 0.3063], ["O", "1a", 0.6171, 0.8041, 0.244], ["O", "1a", 0.6488, 0.9889, 0.8009], ["O", "1a", 0.6786, 0.741, 0.5531], ["O", "1a", 0.737, 0.2958, 0.9008], ["O", "1a", 0.7708, 0.2753, 0.582], ["O", "1a", 0.8416, 0.493, 0.3013], ["O", "1a", 0.9028, 0.6683, 0.8062]], "relaxed_in": "r²SCAN+U (U = 1 eV on V)", "starting_structure": "a calculated one from the Alexandria database"}, "values": {"gap_slope_with_pressure_meV_per_GPa": 17.1, "gap_slope_with_log_volume_eV": -1.31, "least_direct_gap_slope_with_log_volume_eV": -1.06, "log_moment_slope_with_log_volume": 0.28, "hydrostatic_bulk_modulus_GPa": 76.8}, "ground_state": {"method": "r²SCAN+U", "program": "dft", "energy_above_hull_meV_per_atom": 93, "band_gap_eV": 1.22, "magnetic_order": "ferromagnetic", "kind_of_order_is_decided_in_this_method": false}, "notes_on_the_results": {"notes": ["With 2% less and more volume (steps of 0.02 in ln V), and the shape and atoms relaxed, in the same magnetic order, the pressure changes by +1.63 and −1.45 GPa, which is a bulk modulus of 76.8 GPa. Each 1% of volume changes a by 0.23%, b by 0.23% and c by 0.56%, and the angles too.", "The r²SCAN+U gap changes by +25 meV when squeezed and by −27 meV when stretched, so dE/d ln V is −1.31 eV and dE/dP is 17.1 meV per GPa.", "The least direct gap changes by +21 meV when squeezed and by −22 meV when stretched, so its dE/d ln V is −1.06 eV and its dE/dP is 13.8 meV per GPa.", "The integral of the spin density's size, which is 0.19 μB per atom, changes by −0.55% when squeezed and by +0.57% when stretched, so d ln m/d ln V is 0.28. The net moment doesn't change.", "The remaining notes are on the crystal's structure and ground state.", "The magnetic order is undecided, since the lowest states are too close to rank with confidence."]}, "run_times": {"this_property": ["r²SCAN+U relaxation in a fixed cell, 9 runs (23 atoms, 144 k-points, spin-polarised): from 82 s (4 steps) to 4.4 min (5 steps) on 16 vCPUs, summing to 30 min.", "r²SCAN+U single point with band energies, 3 runs (23 atoms, 144 k-points, bands at 70 k-points, spin-polarised): 61 to 81 s each on 16 vCPUs (AMD EPYC), summing to 3.6 min.", "Together these used 9.0 vCPU-hours."]}}